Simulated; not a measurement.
{"formula": "CsZn2HP2O8", "space_group": "Cmce", "property": "surface energy and band edges", "of": {"face": "(0 1 0)", "termination": "half a plane of CsH, with O at 0.83 Å beneath it as cut"}, "method": {"name": "r²SCAN on a slab, with HSE06 for the band edges that are marked so", "program": "dft", "known_error": "In our tests on ten faces, ionisation energies were on average 0.4 eV off in HSE06 and 0.8 in r²SCAN, and up to 1.1 and 1.7 too low (MgO), and seven faces' affinities 0.3 and 0.4 eV off on average, and up to 0.9 and 1.2; the surface energy is untested."}, "notes": ["The band edges are the crystal's own, and leave out the face's states in the gap.", "The cut leaves half of one plane on each side, and a face that ends in a whole plane can have very different values.", "The cut breaks 11.7 Cs–O (3.15 to 3.26 Å) and 3.9 H–O (1.20 Å) bonds per nm², besides 7.8 Cs–O (3.50 Å) contacts, for the two new faces together.", "The slab is bare and stoichiometric. A learned potential (PET-OMat) chose its cut and starting positions, from which r²SCAN relaxed it, with its middle held. A reconstruction may have been missed.", "The remaining notes are on the crystal's structure and ground state.", "The gap in r²SCAN is typically 20 to 30% too narrow, by our tests."], "caution": "Some of these results are doubtful; see the notes after them.", "structure": {"cell": {"a": 6.572, "b": 15.94, "c": 7.806}, "sites": [["Cs", "4a", 0, 0, 0], ["Zn", "8e", 0.25, 0.2325, 0.25], ["H", "4b", 0.5, 0, 0], ["P", "8f", 0, 0.1426, 0.5416], ["O", "8f", 0, 0.0522, 0.611], ["O", "8f", 0, 0.203, 0.7016], ["O", "16g", 0.1946, 0.1585, 0.4397]], "relaxed_in": "r²SCAN", "starting_structure": "a calculated one from the Materials Project", "slab": {"atoms": 84, "thickness_A": 23.9, "surface_cell": {"a": 6.57, "b": 7.81, "gamma": 90.0}}}, "values": {"surface_energy_J_per_m2": 0.38, "ionisation_energy_eV": 5.8, "electron_affinity_eV": 1.08, "ionisation_energy_hse06_eV": 6.73, "electron_affinity_hse06_eV": 0.7, "gap_at_face_eV": 4.45, "filled_surface_states_above_valence_top_eV": 0.27, "tensile_surface_stress_averaged_over_directions_N_per_m": 0.4, "outer_atoms_move_out_from_slab_middle_A": {"Cs": -0.38, "H": -0.8}}, "ground_state": {"method": "r²SCAN", "program": "dft", "energy_above_hull_meV_per_atom": 0, "magnetic_order": "none"}, "notes_on_the_results": {"notes": ["Relaxing moves H atoms by up to 1.9 Å, so the values are of a face that has rearranged, and may no longer end as it was cut."]}, "run_times": {"this_property": ["The learned potential PET-OMat, first guess at the structure, which DFT may not use (28 atoms): 8 s on 4 vCPUs (Intel Xeon).", "The learned potential PET-OMat, screening and relaxations of candidate slabs, 4 runs: from 2.7 min (at most 128 atoms, 1 face) to 22 min (at most 128 atoms, 12 faces) on 16 vCPUs (AMD EPYC), summing to 38 min.", "r²SCAN relaxation in a fixed cell, 6 runs (cell with vacuum): from 40 s (56 atoms, 6 k-points, 8 steps) to 2.8 min (140 atoms, 4 k-points, 8 steps) on 16 vCPUs (AMD EPYC), summing to 7.7 min.", "r²SCAN single point, 10 runs (cell with vacuum): from 14 s (56 atoms, 4 k-points) to 1.7 min (140 atoms, 6 k-points) on 16 vCPUs (AMD EPYC), summing to 7.0 min.", "r²SCAN single point, 3 runs (28 atoms): from 12 s (48 k-points) to 21 s (36 k-points) on 4 vCPUs (AMD EPYC), summing to 47 s.", "r²SCAN single point with band energies, 3 runs (cell with vacuum): from 79 s (84 atoms, 9 k-points, bands at 16 k-points) to 3.5 min (140 atoms, 6 k-points, bands at 17 k-points) on 16 vCPUs (AMD EPYC), summing to 7.0 min.", "r²SCAN single point with band energies, 2 runs (28 atoms, bands at 1 k-point): 13 s (3×3×3 k-mesh) and 16 s (36 k-points) on 4 vCPUs (AMD EPYC).", "HSE06 single point with band energies (28 atoms, 3×3×3 k-mesh, bands at 1 k-point): 21 s on 16 vCPUs (AMD EPYC).", "HSE06 single point, 3 runs (4 k-points, cell with vacuum): from 50 s (56 atoms) to 1.9 min (84 atoms) on 16 vCPUs (AMD EPYC), summing to 3.9 min.", "Together these used 17 vCPU-hours.", "These runs were for 3 cuts of its faces together."]}}